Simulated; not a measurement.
{"formula": "K2CaCdSb2", "space_group": "P-4m2", "property": "electric field gradients and quadrupole couplings", "method": {"name": "r²SCAN+rVV10", "program": "dft", "known_error": "In our tests on 74 crystals, 83 quadrupole couplings of various elements lay typically 10% from the measured ones, and within 25% four times in five, though small ones can be far off."}, "notes": ["The gradients are for atoms at rest. Vzz is the tensor's principal value of largest size. A coupling is the size of eQVzz/h, for the isotope's tabulated quadrupole moment Q (Stone, IAEA, INDC(NDS)-0833, 2021).", "Spin–orbit coupling is left out, which can move the gradients at and beside Sb. In our tests it moved some heavy elements' by next to nothing, and Bi's in Bi₂Se₃ by over half.", "The remaining notes are on the crystal's structure and ground state.", "Without spin–orbit coupling, a narrow gap in r²SCAN+rVV10 of a compound of Sb, Te, Hg or Tl can be too wide as well as too narrow.", "With spin–orbit coupling a gap in r²SCAN+rVV10 is usually too narrow, so it needn't be nearer the real one than the gap without."], "structure": {"cell": {"a": 4.954, "c": 8.315}, "sites": [["K", "2g", 0, 0.5, 0.354], ["Ca", "1a", 0, 0, 0], ["Cd", "1b", 0.5, 0.5, 0], ["Sb", "2g", 0, 0.5, 0.7866]], "relaxed_in": "r²SCAN+rVV10", "starting_structure": "a calculated one from the Open Quantum Materials Database"}, "values": {"sites": {"K": {"Vzz_1e21_V_per_m2": -0.55, "asymmetry": 0.36, "isotope": "39K", "quadrupole_coupling_size_MHz": 0.805, "highest_NQR_line_MHz": 0.411}, "Ca": {"Vzz_1e21_V_per_m2": -0.114, "asymmetry": 0.0, "isotope": "43Ca", "quadrupole_coupling_size_MHz": 0.112, "highest_NQR_line_MHz": 0.024}, "Cd": {"Vzz_1e21_V_per_m2": 2.93, "asymmetry": 0.0}, "Sb": {"Vzz_1e21_V_per_m2": -26.2, "asymmetry": 0.69, "Vzz_axis": "at right angles to c", "isotope": "121Sb", "quadrupole_coupling_size_MHz": 344, "highest_NQR_line_MHz": 95.8}}}, "ground_state": {"method": "r²SCAN+rVV10", "program": "dft", "energy_above_hull_meV_per_atom": 0, "magnetic_order": "none"}, "notes_on_the_results": {"notes": ["By Löwdin's projections, Sb's p orbital along the axis of Vzz holds 1.61 electrons, and the two across it 1.44 each on average. These counts move charge from anions to cations, so they compare only between sites with like neighbours, and to about 0.03 electron. In our tests an imbalance of under 0.2 electron followed the gradient poorly."]}, "run_times": {"this_property": ["r²SCAN+rVV10 single point with electric field gradients (6 atoms, 192 k-points): 17 s on 4 vCPUs (Intel Xeon).", "r²SCAN+rVV10 single point (6 atoms, 192 k-points): 19 s on 4 vCPUs (Intel Xeon).", "Together these used 2.4 vCPU-minutes."]}}